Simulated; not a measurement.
{"material": "amorphous Ga₃₇Zn₂₉Sn₂₁Al₁₃ oxide", "nominal_atomic_percent": {"Al": 5.28, "Ga": 15.04, "O": 59.35, "Sn": 8.54, "Zn": 11.79}, "how_its_cells_were_made": "The learned potential PET-MAD-S 1.6 cooled 6 melts of about 99 atoms (starting temperature 3300 to 4100 K) at 72 to 220 K/ps, with its pressure corrected to DFT's, to 45% of their starting temperature, and then to 300 K in a few ps. VASP, in r²SCAN+rVV10 without spin, then relaxed each glass's atoms and volume at 0 K. Springs kept the hot anions from pairing. So fast a quench leaves more disorder than a real glass has, and the composition may really crystallise or unmix.", "cell": "Number 5 of 6. One cell's values scatter about the glass's.", "atoms_in_the_cell": {"Al": 5, "Ga": 15, "O": 57, "Sn": 8, "Zn": 11}, "structure": {"method": "A learned potential's quench, last relaxed in r²SCAN+rVV10 by our DFT code.", "cubic_cell_side_angstrom": 10.607, "positions_angstrom": {"Al": [[3.88, 0.17, 1.11], [5.94, 1.31, 6.3], [5.95, 9.59, 8.21], [2.17, 5.08, 5.75], [1.48, 8.77, 0.03]], "Ga": [[5.27, 2.02, 9.41], [8.17, 6.62, 9.76], [4.82, 8.88, 5.53], [9.45, 7.49, 1.72], [9.42, 9.39, 3.77], [0.38, 6.68, 8.16], [9.59, 5.91, 4.92], [9.15, 1.29, 6.46], [1.84, 1.32, 9.84], [3.36, 8.76, 2.93], [5.51, 5.39, 9.4], [1.61, 8.45, 5.61], [8.83, 4.02, 8.53], [10.41, 3.32, 4.05], [8.23, 2.57, 1.15]], "O": [[9.2, 10.45, 7.65], [9.09, 3.59, 10.33], [1.25, 5.12, 2.07], [7.54, 1.66, 5.61], [5.49, 9.82, 1.05], [9.38, 7.6, 8.78], [6.31, 4.47, 6.01], [6.45, 0.38, 9.12], [8.36, 9.46, 5.22], [5.56, 10.22, 6.59], [10.25, 4.96, 7.84], [4.56, 3.85, 9.6], [3.89, 4.35, 1.68], [7.4, 5.3, 8.59], [3.88, 6.44, 10.04], [7.0, 8.22, 7.68], [1.33, 4.84, 9.88], [2.08, 6.14, 7.18], [7.14, 2.23, 2.69], [6.49, 2.71, 0.2], [0.61, 5.0, 4.92], [1.45, 2.64, 3.49], [2.57, 3.63, 6.67], [8.4, 8.91, 2.18], [4.64, 9.65, 3.93], [5.21, 2.22, 7.59], [9.17, 6.09, 0.62], [3.46, 5.03, 4.59], [6.13, 4.6, 3.15], [4.66, 8.72, 9.01], [3.23, 8.57, 6.56], [8.47, 6.67, 6.12], [8.67, 2.36, 7.92], [10.11, 0.34, 2.88], [0.58, 8.04, 1.34], [4.4, 1.53, 2.15], [3.13, 9.05, 0.64], [1.01, 2.29, 0.57], [10.53, 1.86, 5.37], [5.2, 2.27, 4.96], [3.69, 1.1, 10.17], [9.62, 3.31, 2.25], [1.26, 1.92, 8.25], [0.92, 10.37, 10.28], [0.18, 7.76, 6.58], [2.53, 10.44, 2.5], [0.5, 9.62, 4.77], [8.58, 0.83, 0.49], [6.44, 6.78, 10.45], [2.33, 7.7, 4.07], [4.92, 6.07, 7.72], [5.57, 7.25, 5.19], [8.83, 4.21, 4.65], [2.69, 0.66, 5.24], [4.4, 7.34, 2.26], [9.87, 7.17, 3.56], [1.6, 7.81, 9.14]], "Sn": [[0.13, 4.15, 0.76], [5.44, 3.18, 1.84], [7.03, 3.32, 4.47], [8.92, 8.6, 6.92], [3.36, 7.34, 8.21], [1.21, 0.68, 3.88], [6.59, 6.34, 6.65], [4.87, 7.97, 0.41]], "Zn": [[8.37, 0.85, 9.15], [4.19, 0.95, 3.98], [1.19, 6.81, 2.84], [2.62, 4.08, 3.07], [3.05, 4.73, 0.05], [1.29, 3.86, 8.22], [4.52, 3.7, 6.42], [7.29, 10.25, 1.34], [10.49, 0.67, 1.05], [1.98, 1.74, 6.55], [4.88, 6.05, 3.67]]}}, "density": {"method": "The volume that VASP's r²SCAN+rVV10 gave after the learned potential's quench.", "known_error": "It was 4% from the measured density (root mean square) in 45 oxide glasses and dense films.", "g_per_cm3": 5.23}, "thermal_conductivity": {"method": "Calculated by the harmonic theory of Allen and Feldman, in r²SCAN+rVV10 without spin, by our plane-wave PAW DFT code. That relaxed the cell's atoms again at its volume, to 0.003 eV/Å, and found its force constants by perturbation theory, at 500 eV and Γ. They were interpolated to 4×4×4 wavevectors, with the long-ranged forces of the Born charges. A mode's diffusivity sums its couplings to the others by the heat flux, and we gave that sum's delta function a Gaussian's standard deviation of 1.1 meV, which is four spacings of the lower half of the modes. The modes have Bose–Einstein statistics, and the structure is frozen at every temperature. Anharmonicity, the long free paths of sound waves, any electrons' heat and a film's interfaces are left out.", "known_error": "It usually reads low, and it failed its check on films. For about 55 bulk oxide glasses at room temperature, it gave a median 0.8 of the measured value, and 0.65 to 1.1 for eight in ten. About a quarter of those were measured as diffusivities, which we multiplied by our own heat capacities. For 19 oxide and nitride films the median was 0.8 too, but that range was 0.5 to 1.6, and it predicted the changes between one laboratory's films no better than assuming none. In–Zn and In–Ga–Zn oxides read 0.45 to 0.75, and no oxide of Hf or Zr could be checked. Other temperatures are nearly unchecked, and the cold values can be much lower still, as Si₃N₄'s was at 100 K.", "at_300_k_w_per_m_k": 0.755, "along_x_y_and_z_at_300_k_w_per_m_k": [0.778, 0.733, 0.755], "by_temperature_w_per_m_k": {"100 K": 0.411, "150 K": 0.548, "200 K": 0.642, "250 K": 0.708, "300 K": 0.755, "400 K": 0.814, "500 K": 0.847, "600 K": 0.867}}, "dielectric_response": {"method": "Perturbation theory in r²SCAN+rVV10 by our DFT code, on a shifted 2×2×2 mesh, with the ions' part from the harmonic modes at Γ. One soft mode can dominate that part in a cell.", "known_error": "These weren't themselves checked against measurements. In 356 oxide cells both constants were a median 2% above those of a method in VASP, whose static constant erred by about 25% against measured oxides. That one was 1.6 to 1.8 times too high for five of nine films with much La or Zr, and only 0.4 to 0.6 of the four highest measured constants, those of Nb₂O₅, SrTa₂O₆, LaLuO₃ and a bismuth borate.", "electronic_dielectric_constant": 3.59, "static_dielectric_constant": 11.0, "mean_born_charges_e": {"Al": 2.79, "Ga": 2.92, "O": -1.96, "Sn": 3.89, "Zn": 2.09}}, "notes_on_the_results": {"remarks": ["1 of the 6 melts showed Bragg peaks at first, and ended amorphous only when cooled again, faster."]}, "run_times": ["r²SCAN+rVV10 relaxation, perturbation theory with a field and Allen–Feldman sums in our DFT code (96 atoms): 490 s on 16 vCPUs (AMD EPYC)."]}